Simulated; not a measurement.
{"material": "amorphous SiO₂/largely crystalline HfO₂ with an oxide layer of 50% Al and 50% W", "family": "dipole layers between amorphous silica and largely crystalline hafnia", "design": {"dopant": "Al", "codopant": "W", "share": 50}, "added_cations_1e14_per_cm2": {"Al": 3.63, "W": 3.63}, "method": "Learned potentials made this structure. NEP89 quenched the two films, and PET-MAD relaxed them, and then, with every mass set to 25 u, melted the middle of the stack at 5000 K, held it at 3200 K for 4.5 ps, cooled it to 1400 K in 9 ps and then to 100 K, and relaxed it. r²SCAN at 500 eV (PAW, Γ point, dipole correction) then relaxed it for up to 12 steps, towards 0.12 eV/Å. Atoms tagged 0 stayed where the potentials put them, and those tagged 2 moved as one body. The undoped stacks' and crystalline oxides' values were calculated beforehand in the DFT code, with the same PAW files. A threshold shift is the vacuum step of a blank, which is the same stack with a layer of HfO₂, less this stack's.", "check_against_measurements": "This method missed its check: for six elements, differences between mean shifts were 0.32 V off, where 0.25 was allowed and predicting no change gives 0.44. That supports a large change's direction, and not its size. The other quantities are unchecked. Measured with Al alone, in other stacks: +40 mV for each 10¹⁴/cm² (Suarez-Segovia et al., IEEE Electron Device Letters), and +0.12 V for 0.56 nm of its oxide (Zheng et al., IEEE Transactions on Electron Devices, 2022). No measured shift was compared for W.", "limits": "There is no silicon channel, gate metal or fixed charge, and the layer was put at the interface by hand. The potentials have no explicit long-range electrostatics. PET-MAD's energies favour large dipoles more than r²SCAN's do, so it probably exaggerates differences between layers. The slab's free faces can set its gap. The melt's height is fixed by an assumed volume for each oxide, which the added thickness mostly repeats.", "note": "This is one small glass. Its step scatters from glass to glass by 0.6 to 1.2 V, depending on the layer, so only the mean of many is a prediction. A state's shares are as the DFT code divides it among the atoms, and another division would give other shares.", "zero_of_the_shifts": "The blank only adds HfO₂ to HfO₂, which should shift nothing, yet its vacuum step lies 0.26 ± 0.05 V from that of the stack with no layer, for an unknown cause. So the zero of these shifts is unsure by about that much, and those from the blank were mostly more negative than the measured ones.", "threshold_shift_of_all_cells_V": {"mean": 0.095, "standard_error": 0.073, "cells": 124, "mean_from_the_stack_with_no_layer": 0.362}, "r2SCAN": {"vacuum_step_hafnia_less_silica_eV": -1.62, "slab_gap_eV": 3.36, "highest_filled_state_shares": {"O": 0.95, "Si": 0.0, "Hf": 0.05, "W": 0.0, "Al": 0.0}, "lowest_empty_state_shares": {"O": 0.38, "Si": 0.0, "Hf": 0.09, "W": 0.53, "Al": 0.01}, "threshold_shift_V": -0.238, "largest_force_left_eV_per_angstrom": 0.114, "dopants": {"Al": {"effective_coordination_number": 4.31, "oxygen_bond_angstrom": 1.806, "share_of_its_oxygens_on_Si": 0.31, "share_of_its_oxygens_on_Hf": 0.38}, "W": {"effective_coordination_number": 4.39, "oxygen_bond_angstrom": 1.821, "share_of_its_oxygens_on_Si": 0.16, "share_of_its_oxygens_on_Hf": 0.63}}, "Si_O_Si_bridges": 44, "oxygens_on_one_Si": 8, "O_O_bonds": 0}, "structure_from_the_learned_potentials": {"cell_angstrom": [10.5, 10.5, 30.0], "elements": "O O Si O Si O O O O O Si Si O O O O O O O Si O O Si O O O O O Si O O O O Si O Si O Si O O Si O O O Si O O O Si O Si Si Si Si Si O O O O O O O O O Si Si Si Si O Si O Si Hf O O O Hf Hf O O O O O O Hf Hf O O O O O O O O O O O O O O O Hf Hf O O Hf Hf O O Hf Hf O O O Hf O O Hf Hf Hf O Hf O O O O O Hf O O Hf Hf O Hf O O O O Hf Hf O O Hf Hf O O O O O O O O W Al O Al O O Al W O W Al O O O O O O W", "tags": "00010011011110000011101100110101000001010110010010111111110011111000000011221221212122212111122122222211211112222122112211212112221121111212111211111111111111111111111111", "positions_angstrom": [[3.497, 2.172, 6.524], [4.709, 10.22, 8.851], [0.591, 2.062, 8.886], [7.409, 2.577, 9.72], [2.102, 1.363, 6.534], [1.678, 7.81, 5.426], [0.425, 2.697, 10.417], [2.467, 4.268, 10.465], [9.574, 1.588, 8.542], [8.739, 0.632, 10.863], [6.624, 3.98, 10.051], [6.916, 5.676, 12.607], [5.149, 3.713, 10.732], [1.025, 2.388, 5.868], [9.637, 4.157, 6.617], [4.038, 8.484, 6.078], [7.383, 0.137, 8.493], [5.687, 0.768, 6.684], [4.604, 8.582, 10.913], [3.884, 4.632, 11.132], [0.048, 5.568, 10.25], [10.448, 8.305, 9.159], [4.348, 1.025, 9.764], [7.34, 4.873, 11.23], [1.365, 6.654, 7.807], [8.922, 6.267, 8.237], [8.592, 7.428, 10.595], [2.298, 7.815, 10.089], [2.509, 8.99, 6.184], [9.332, 9.17, 12.558], [2.26, 10.498, 5.659], [2.786, 1.12, 10.28], [4.19, 7.248, 8.455], [8.236, 1.189, 9.361], [9.948, 6.637, 5.891], [6.011, 10.142, 7.825], [7.526, 5.428, 6.197], [3.869, 7.474, 10.011], [5.747, 3.474, 6.599], [4.752, 8.923, 13.58], [4.978, 2.168, 7.138], [8.162, 6.701, 13.003], [0.868, 4.274, 12.506], [4.911, 2.234, 8.781], [9.001, 5.64, 6.746], [4.025, 6.666, 14.73], [5.216, 6.1, 6.559], [1.629, 1.094, 8.082], [0.874, 4.235, 10.883], [0.963, 3.523, 8.246], [5.479, 8.349, 12.241], [9.679, 6.824, 9.569], [1.42, 10.465, 13.741], [3.241, 1.003, 11.883], [8.3, 8.036, 12.058], [4.258, 6.06, 10.574], [3.695, 4.714, 12.759], [2.87, 2.239, 12.787], [6.573, 4.87, 8.652], [2.074, 9.091, 7.737], [6.949, 8.956, 12.029], [4.835, 0.886, 11.349], [0.189, 0.713, 12.959], [0.722, 9.799, 16.879], [9.218, 0.298, 12.386], [6.244, 4.941, 7.044], [4.938, 7.596, 7.086], [1.471, 7.997, 8.732], [6.199, 8.6, 7.359], [1.042, 6.544, 6.208], [1.518, 5.007, 5.924], [0.704, 3.779, 6.643], [9.798, 8.922, 20.446], [7.468, 5.79, 17.49], [6.367, 6.423, 22.759], [9.867, 3.9, 22.569], [8.246, 6.21, 19.434], [8.117, 5.308, 23.051], [8.113, 9.187, 24.505], [8.137, 10.307, 20.865], [6.367, 3.899, 22.567], [8.165, 7.738, 20.825], [2.866, 6.422, 22.76], [9.344, 2.216, 19.423], [4.616, 5.309, 23.051], [1.115, 0.06, 23.037], [8.12, 6.748, 24.571], [8.268, 4.893, 20.879], [9.866, 1.18, 22.751], [9.783, 10.255, 18.91], [5.062, 4.627, 16.08], [8.352, 0.724, 16.512], [4.291, 5.317, 20.757], [4.614, 9.188, 24.509], [4.617, 6.747, 24.574], [1.212, 5.165, 20.781], [6.364, 9.151, 22.555], [4.615, 3.934, 24.52], [9.867, 6.425, 22.749], [4.614, 1.492, 24.565], [9.867, 9.154, 22.553], [6.367, 7.898, 24.141], [4.617, 6.088, 18.899], [6.265, 7.165, 19.393], [2.866, 9.149, 22.555], [7.118, 7.858, 17.127], [9.986, 3.799, 20.457], [10.002, 5.05, 18.903], [1.126, 7.039, 16.882], [1.115, 5.308, 23.05], [9.867, 7.896, 24.136], [1.117, 3.934, 24.522], [1.116, 1.492, 24.568], [9.026, 8.133, 16.137], [2.866, 7.897, 24.142], [2.866, 1.175, 22.749], [1.04, 7.818, 20.489], [2.73, 0.694, 16.871], [9.866, 2.641, 24.149], [6.366, 2.641, 24.147], [3.986, 2.341, 19.933], [0.769, 1.091, 19.254], [8.115, 3.934, 24.523], [4.725, 0.463, 17.808], [2.865, 3.898, 22.566], [3.084, 7.404, 19.183], [2.783, 4.91, 18.296], [4.615, 0.059, 23.035], [1.112, 6.747, 24.571], [6.366, 1.175, 22.753], [8.055, 0.845, 18.632], [2.864, 3.903, 20.47], [8.116, 1.492, 24.569], [2.724, 9.085, 20.341], [2.388, 10.322, 18.795], [1.223, 2.633, 20.489], [1.048, 10.315, 20.945], [1.115, 9.187, 24.507], [1.075, 6.459, 18.982], [8.116, 0.062, 23.036], [4.626, 9.63, 20.756], [5.413, 4.192, 18.497], [6.545, 9.07, 20.427], [2.866, 2.641, 24.145], [2.836, 4.185, 15.027], [7.219, 9.378, 18.43], [6.851, 2.467, 17.715], [5.71, 6.77, 12.427], [2.56, 10.204, 12.605], [6.318, 1.092, 19.703], [1.317, 1.884, 17.581], [5.915, 1.24, 15.138], [5.173, 2.022, 18.565], [4.606, 4.974, 14.35], [6.27, 4.751, 13.731], [6.59, 4.221, 16.969], [6.446, 8.685, 15.47], [7.662, 3.383, 15.596], [2.277, 3.747, 13.398], [0.293, 8.385, 16.022], [9.71, 7.508, 18.835], [7.571, 1.639, 15.165], [3.415, 4.119, 16.698], [3.382, 9.237, 16.036], [0.896, 8.95, 14.358], [1.971, 0.784, 15.001], [3.8, 2.482, 17.134], [5.115, 7.331, 17.051], [8.235, 1.061, 13.507], [4.636, 8.224, 15.335]]}, "structure_after_r2SCAN": {"cell_angstrom": [10.5, 10.5, 30.0], "elements": "O O Si O Si O O O O O Si Si O O O O O O O Si O O Si O O O O O Si O O O O Si O Si O Si O O Si O O O Si O O O Si O Si Si Si Si Si O O O O O O O O O Si Si Si Si O Si O Si Hf O O O Hf Hf O O O O O O Hf Hf O O O O O O O O O O O O O O O Hf Hf O O Hf Hf O O Hf Hf O O O Hf O O Hf Hf Hf O Hf O O O O O Hf O O Hf Hf O Hf O O O O Hf Hf O O Hf Hf O O O O O O O O W Al O Al O O Al W O W Al O O O O O O W", "tags": "00010011011110000011101100110101000001010110010010111111110011111000000011221221212122212111122122222211211112222122112211212112221121111212111211111111111111111111111111", "positions_angstrom": [[3.497, 2.172, 6.524], [4.709, 10.22, 8.851], [0.591, 2.062, 8.886], [7.402, 2.549, 9.712], [2.102, 1.363, 6.534], [1.678, 7.81, 5.426], [0.409, 2.679, 10.416], [2.467, 4.179, 10.428], [9.574, 1.588, 8.542], [8.791, 0.562, 10.815], [6.654, 3.963, 10.024], [7.002, 5.577, 12.554], [5.173, 3.764, 10.679], [1.025, 2.388, 5.868], [9.637, 4.157, 6.617], [4.038, 8.484, 6.078], [7.383, 0.137, 8.493], [5.687, 0.768, 6.684], [4.725, 8.552, 10.845], [3.866, 4.6, 11.088], [0.079, 5.568, 10.24], [10.448, 8.305, 9.159], [4.366, 1.028, 9.743], [7.449, 4.765, 11.202], [1.365, 6.654, 7.807], [8.922, 6.267, 8.237], [8.554, 7.355, 10.555], [2.309, 7.901, 10.087], [2.509, 8.99, 6.184], [9.43, 9.026, 12.462], [2.26, 10.498, 5.659], [2.807, 1.116, 10.236], [4.19, 7.248, 8.455], [8.236, 1.189, 9.361], [9.948, 6.637, 5.891], [6.011, 10.142, 7.825], [7.526, 5.428, 6.197], [3.861, 7.497, 10.002], [5.747, 3.474, 6.599], [4.772, 8.711, 13.524], [4.978, 2.168, 7.138], [8.24, 6.593, 12.977], [0.888, 4.244, 12.482], [4.911, 2.234, 8.781], [9.001, 5.64, 6.746], [4.067, 6.389, 14.615], [5.216, 6.1, 6.559], [1.629, 1.094, 8.082], [0.875, 4.215, 10.858], [0.963, 3.523, 8.246], [5.556, 8.249, 12.182], [9.69, 6.814, 9.554], [1.566, 10.149, 13.54], [3.277, 0.92, 11.816], [8.337, 7.934, 12.037], [4.087, 6.089, 10.647], [3.721, 4.526, 12.712], [2.818, 2.071, 12.778], [6.573, 4.87, 8.652], [2.074, 9.091, 7.737], [7.018, 8.893, 12.075], [4.876, 0.905, 11.313], [0.341, 0.479, 12.834], [0.858, 9.374, 16.592], [9.338, 0.151, 12.291], [6.244, 4.941, 7.044], [4.938, 7.596, 7.086], [1.471, 7.997, 8.732], [6.199, 8.6, 7.359], [1.042, 6.544, 6.208], [1.518, 5.007, 5.924], [0.704, 3.779, 6.643], [10.026, 8.427, 20.134], [7.613, 5.386, 17.219], [6.596, 5.896, 22.444], [10.096, 3.373, 22.254], [8.447, 5.744, 19.15], [8.346, 4.781, 22.736], [8.341, 8.66, 24.19], [8.352, 9.791, 20.55], [6.596, 3.372, 22.252], [8.416, 7.235, 20.544], [3.095, 5.896, 22.445], [9.568, 1.745, 19.112], [4.845, 4.782, 22.736], [1.344, -0.467, 22.722], [8.348, 6.221, 24.256], [8.49, 4.4, 20.568], [10.094, 0.653, 22.436], [10.018, 9.778, 18.621], [5.124, 4.32, 15.976], [8.602, 0.286, 16.272], [4.51, 4.817, 20.464], [4.843, 8.661, 24.194], [4.845, 6.22, 24.259], [1.408, 4.686, 20.488], [6.592, 8.624, 22.24], [4.843, 3.407, 24.205], [10.095, 5.899, 22.434], [4.843, 0.965, 24.25], [10.096, 8.627, 22.238], [6.596, 7.371, 23.826], [4.871, 5.608, 18.618], [6.437, 6.652, 19.268], [3.095, 8.622, 22.24], [7.431, 7.459, 16.754], [10.204, 3.329, 20.145], [10.218, 4.584, 18.593], [1.39, 6.618, 16.597], [1.344, 4.781, 22.735], [10.096, 7.369, 23.821], [1.346, 3.407, 24.207], [1.344, 0.965, 24.253], [9.29, 7.669, 15.768], [3.095, 7.37, 23.827], [3.094, 0.648, 22.434], [1.27, 7.333, 20.151], [2.964, 0.298, 16.644], [10.095, 2.115, 23.834], [6.595, 2.114, 23.832], [4.163, 1.857, 19.621], [0.994, 0.624, 19.004], [8.344, 3.407, 24.208], [4.956, -0.006, 17.572], [3.093, 3.372, 22.251], [3.335, 6.915, 18.883], [2.955, 4.398, 18.109], [4.843, -0.468, 22.72], [1.34, 6.22, 24.256], [6.594, 0.648, 22.438], [8.313, 0.356, 18.34], [3.06, 3.431, 20.163], [8.344, 0.965, 24.254], [2.967, 8.596, 20.017], [2.592, 9.85, 18.503], [1.424, 2.153, 20.246], [1.278, 9.804, 20.641], [1.344, 8.66, 24.192], [1.283, 5.984, 18.661], [8.345, -0.465, 22.721], [4.858, 9.184, 20.45], [5.705, 3.688, 18.292], [6.758, 8.534, 20.143], [3.095, 2.114, 23.83], [2.856, 3.925, 14.947], [7.441, 8.887, 18.149], [7.036, 1.966, 17.27], [5.825, 6.666, 12.266], [2.7, 10.015, 12.39], [6.607, 0.739, 19.422], [1.582, 1.502, 17.382], [6.046, 0.824, 14.943], [5.412, 1.559, 18.305], [4.655, 4.728, 14.266], [6.325, 4.676, 13.676], [6.732, 3.826, 16.702], [6.638, 8.283, 15.182], [7.747, 3.123, 15.31], [2.27, 3.602, 13.326], [0.557, 7.957, 15.706], [9.907, 7.038, 18.512], [7.671, 1.328, 15.086], [3.51, 3.655, 16.527], [3.488, 8.813, 15.969], [1.128, 8.582, 14.048], [2.159, 0.381, 14.827], [4.075, 2.045, 16.829], [5.388, 6.985, 16.852], [8.397, 0.895, 13.433], [4.78, 7.883, 15.226]]}, "run_times": ["melt and quench of 2 cells with the learned potential PET-MAD, 64 runs (170 atoms): 2,884 to 5,459 s each on 4 vCPUs (AMD EPYC).", "r²SCAN relaxation, 127 runs (170 atoms): 126 to 1,342 s each on 16 vCPUs (AMD EPYC, Intel Xeon).", "HSE06 single point, 4 runs (170 atoms): 478 to 1,537 s each on 16 vCPUs (AMD EPYC, Intel Xeon)."]}